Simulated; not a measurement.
{"formula": "NbFeCoIr", "space_group": "Pmmm", "property": "Mössbauer parameters", "of": {"nucleus": "193Ir"}, "method": {"name": "r²SCAN", "program": "dft", "known_error": "These runs use the DFT code's usual PAW data, as the ground state did."}, "notes": ["The hyperfine field rests on the calculated magnetic order, leaves out its orbital and dipolar parts, which can be as large, and isn't given as a value. It has hardly been tested at this nucleus, and may be several times off.", "Spin–orbit coupling is left out, which can move the gradients at and beside Ir. In our tests it moved some heavy elements' by next to nothing, and Bi's in Bi₂Se₃ by over half.", "The gradients are those of the magnetic state, whose order, uneven filling of the orbitals or slight distortion can give a site a gradient or an asymmetry that the structure's symmetry forbids.", "The remaining notes are on the crystal's structure and ground state.", "r²SCAN puts the magnetic metals Cr, Fe and Co too low in energy beside many of their compounds, so one that has been made can seem unstable, most of all where that element is among its competing phases.", "r²SCAN can give a metal moments that are too large, or that the real one lacks, and can choose the wrong order."], "structure": {"cell": {"a": 3.812, "b": 3.667, "c": 3.853}, "sites": [["Nb", "1a", 0, 0, 0], ["Fe", "1d", 0.5, 0, 0.5], ["Co", "1f", 0.5, 0.5, 0], ["Ir", "1g", 0, 0.5, 0.5]], "relaxed_in": "r²SCAN", "starting_structure": "a calculated one from the Alexandria database"}, "values": {"sites": {"Ir": {"isomer_shift_mm_per_s": 1.39, "quadrupole_splitting_mm_per_s": -1.3, "Vzz_1e21_V_per_m2": -8.22, "asymmetry": 0.41, "Vzz_axis": "along a", "contact_hyperfine_field_T": null}}}, "ground_state": {"method": "r²SCAN", "program": "dft", "energy_above_hull_meV_per_atom": 191, "magnetic_order": "ferromagnetic"}, "notes_on_the_results": {"notes": ["The parameters are for atoms at rest. Velocities are for the γ ray of 73 keV. The splitting has the sign of eQVzz, for the ground level's tabulated quadrupole moment Q of +751 mb (Stone, IAEA, INDC(NDS)-0833, 2021).", "At Ir the calculation gives a contact hyperfine field of −86.5 T, counted as positive along the crystal's net spin moment.", "By Löwdin's projections in the DFT code, Ir's d orbitals hold 8.02 electrons, and dxy + dx²−y² − (dxz + dyz)/2 − dz² is −0.05, with z along the axis of Vzz. These counts move charge from anions to cations, so they compare only between sites with like neighbours, and to about 0.03 electron. A positive imbalance makes Vzz more positive, but uneven p orbitals, which aren't counted, often outweigh it.", "The isomer shift is against Ir metal, from the density at the nucleus by a straight line that is fitted to the measured shifts of 7 sites. So few sites make the known error itself unsure, and five of them are complex ions, which we calculated in salts of our own choice."]}, "run_times": {"this_property": ["r²SCAN single point with electric field gradients (4 atoms, 18,480 k-points, spin-polarised): 5.8 min on 16 vCPUs (Intel Xeon).", "r²SCAN single point with electric field gradients on a coarser k-mesh as a check (4 atoms, 7,200 k-points, spin-polarised): 88 s on 16 vCPUs (Intel Xeon).", "r²SCAN single point (4 atoms, 3,744 k-points, spin-polarised): 54 s on 16 vCPUs (AMD EPYC).", "Together these used 2.2 vCPU-hours."]}}